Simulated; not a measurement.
{"formula": "AgZn2GaSe4", "space_group": "Pm", "property": "optical response and colour of a metal", "method": {"name": "r²SCAN", "program": "dft", "known_error": "In our tests on 21 metals, its reflectance near 633 nm missed the measured one by 4 percentage points in the median, but by 19 to 28 in copper, TiN and AuAl₂, and in an earlier test by 38 in VN."}, "notes": ["The spectrum is that of independent particles, without local fields or spin–orbit coupling. The free electrons' damping isn't calculated, but taken as 0.1 eV. The transitions between bands are smeared by 0.1 eV, and their lifetimes, which would smooth peaks and dips, are left out.", "A reflectance is a flat surface's at normal incidence, and the colour is that of its mirror reflection in daylight. They and ε are means over polarisations. The film is free-standing and has that mean ε, and the sunlight is AM1.5G. The sphere is far smaller than the wavelength, and a value for a range is a mean over photon energy.", "The remaining notes are on the crystal's structure and ground state.", "r²SCAN puts Cu's and Ag's filled d levels too high, so such a compound's gap is typically 0.6 to 1.1 eV too narrow, and can close."], "caution": "Some of these results are doubtful; see the notes after them.", "values": {"unscreened_plasma_energy_of_free_electrons_eV": null, "polarisation_of_plasmon_and_onset": "none, as they are those of the mean ε", "lowest_plasmon_eV": null, "interband_onset_eV": null, "reflectance_percent": {"450 nm": 26, "550 nm": 24, "633 nm": 23, "650 nm": 23}, "permittivity_at_633_nm": {"ε1": 7.9, "ε2": 0.83}, "interband_ε2": {"0.5 eV": 0.89, "0.75 eV": 0.71, "1 eV": 0.64, "1.25 eV": 0.76, "1.5 eV": 0.78, "2 eV": 0.85, "3 eV": 3.4, "5 eV": 8.5}, "colour_CIELAB": {"L*": 56, "a*": -1, "b*": -4, "C*": 4}, "sunlight_absorbed_by_an_opaque_piece_percent": 77, "daylight_through_a_10_nm_film_percent": 77, "width_of_hyperbolic_range_eV": 0.0, "absorption_of_a_small_sphere_in_water_um2_per_um3": {"400 to 700 nm": 2.9, "700 to 1350 nm": 0.86}, "mean_interband_ε2_from_800_to_2500_nm": 0.74}, "structure": {"cell": {"a": 6.748, "b": 4, "c": 7.11, "beta": 89.78}, "sites": [["Ag", "1a", 0, 0, 0], ["Zn", "1a", 0.4991, 0, 0.3402], ["Zn", "1b", 0.0354, 0.5, 0.4972], ["Ga", "1b", 0.4967, 0.5, 0.8173], ["Se", "1a", 0.1427, 0, 0.3367], ["Se", "1a", 0.6165, 0, 0.9944], ["Se", "1b", 0.1497, 0.5, 0.8144], ["Se", "1b", 0.6512, 0.5, 0.4992]], "relaxed_in": "r²SCAN", "starting_structure": "a calculated one from the Materials Project"}, "ground_state": {"method": "r²SCAN", "program": "dft", "energy_above_hull_meV_per_atom": 57, "magnetic_order": "none"}, "notes_on_the_results": {"notes": ["In this method it is a semimetal, whose few free carriers depend on how the Fermi level is smeared. Their plasma energy comes out under 0.1 eV, which is too rough to count as a value, and the plasmon gets none either.", "Up to 8 eV, the mean ε₂ of the transitions between bands has a local peak of 9.5 at 5.4 eV. It is already over 1 at 0.3 eV, the lowest energy that is looked at, so no onset is given. But it falls under 1 higher up. Counting only energies below 5 eV, it stays there longest from 0.33 eV, and that stretch ends at 2.25 eV.", "The absorption of a small sphere of it in water has no strong, clear peak between 0.5 and 5 eV, but rises to 28 μm² per μm³ by 5 eV. The sphere's plasmon needs ε₁ near −3.5 and a small ε₂.", "From 6.52 eV to 7.37 eV, ε₁ is negative for one polarisation and positive for another. But to count as hyperbolic it has to be larger in size than ε₂ in both, and no such range is 0.05 eV wide. Within that stretch it comes nearest at 7.28 eV, where ε is −0.71 + 7.7i along b and 0.74 + 7.2i at 15° from a.", "The remaining notes are on the crystal's structure and ground state.", "Another structure of this formula, one from the Materials Project in space group I-42m, lies 48 meV per atom below the crystal."]}, "run_times": {"this_property": ["r²SCAN single point with independent-particle optics (8 atoms, 320 k-points, 54 empty bands): 67 min on 4 vCPUs (AMD EPYC)."]}}